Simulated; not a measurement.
{"formula": "SnTe", "space_group": "Pnma", "property": "a calculation that gave no result", "of": {"calculation": "a search for hops in a learned potential", "settings": {"ion": "Te", "by": "interstitial"}}, "method": {"name": "a search for hops in a learned potential, for the crystal as relaxed in r²SCAN+rVV10", "program": "UPET 0.3.1, and the DFT code"}, "caution": "The crystal's structure or ground state is in some doubt; see the notes after the results.", "structure": {"cell": {"a": 12.256, "b": 4.429, "c": 4.748}, "sites": [["Sn", "4c", 0.12, 0.25, 0.0922], ["Te", "4c", 0.358, 0.25, 0.0112]], "relaxed_in": "r²SCAN+rVV10", "starting_structure": "a calculated one from the Open Quantum Materials Database"}, "ground_state": {"method": "r²SCAN+rVV10", "program": "dft", "energy_above_hull_meV_per_atom": 13, "magnetic_order": "none"}, "notes_on_the_results": {"notes": ["No barrier is given for interstitial Te, since the search in the learned potential failed to reach the saddle of a hop that may decide the barrier, and a second search, in PET-OMat, gave no sound path either. So DFT had no sound path to calculate. The search ran in the learned potential PET-MAD, in a supercell of 64 atoms that repeats every 13.0 Å, with the crystal's lattice held. The interstitial and its saddles were then relaxed again in a cell of 320 atoms (23.5 Å), whose energies are given. The potential has no notion of charge. The interstitial can rest in several forms. Form A is a pair of Te atoms 2.81 Å apart that share one Te site. Form B, which is 0.04 eV lower, is a pair of Te atoms 2.67 Å apart that share one Te site. Form C, which is 0.13 eV higher, is a pair of Te atoms 2.77 Å apart that share one Te site. Form D, which is 0.07 eV lower, is a pair of Te atoms 2.66 Å apart that share one Te site. Energies are counted from the interstitial's lowest form. The interstitial's lowest hops are one from form A to form A, of 1.63 Å along b, with its saddle at 0.07 eV; one from form B to form A, in which 2 atoms move together, by 1.21 and 1.19 Å, at 0.13 eV; one from form D to form B, in which the interstitial only turns in place, 2 atoms moving by 1.35 and 1.15 Å, at 0.17 eV (0.34 in the smaller cell); one from form D to form A, in which 3 atoms move together, by 1.59, 1.30 and 1.15 Å, at 0.18 eV; one from form B to form A, in which 3 atoms move together, by 1.49, 1.42 and 1.15 Å, at 0.19 eV. Of 38 candidate hops, 18 were followed to a saddle, and 8 of those proved to be several hops in a row. The search dropped 11 of the 38 beforehand, for lying over about 5 eV halfway or for sliding to another resting place. As the potential relaxes them, without DFT, the hops that it followed to a saddle cross the crystal in the bc plane at 0.18 eV, which is at best an upper limit. That figure doesn't count as a value. Halfway along, and roughly relaxed by the potential in the smaller cell, 2 hops whose saddles weren't reached lie at 0.22 eV and 0.26 eV. The search broke down there, so that is no result. The search was then repeated with PET-OMat as the potential. As the potential relaxes them, without DFT, the hops that it followed to a saddle cross the crystal along b at 0.14 eV. That figure doesn't count as a value. Every barrier, place, length and energy here, but the perfect crystal's, comes from structures that the learned potential relaxed and DFT didn't. Fixed settings of the search for hops, unless a run says otherwise: BFGS relaxes the defect's forms to 0.015 eV/Å or for 150 steps, whichever comes first. Each hop is first relaxed halfway along, in up to 5 of the roomiest ways past the atoms in between. Only hops that may bear on a barrier, and a few more, get a band, by one of those ways. Another way gets one only if its middle lies below that band's top, so a lower way can be missed. A band starts with 5 to 9 images between its ends, and has springs of 1 eV/Å² and the improved tangent. FIRE moves it to 0.3 eV/Å or for 25 steps, and then, with its top image climbing and looser limits for the others, to 0.04 eV/Å or for 80 steps. A band that passes a resting place is split there. A top image that hasn't settled is then moved on its own, by BFGS. A hop is given up if its ends relax to other places, if over 0.12 eV/Å is left on its top image, or if an atom jumps over 2.2 Å between images. In a larger cell BFGS relaxes each form and saddle to 0.01 eV/Å or for 110 steps, with a saddle kept from moving along its unstable mode, or along its band if none is found. It counts as lost there if its fastest atom's distance to one of its 4 nearest neighbours changes by over 0.3 Å. Any band still running 120 minutes into the search is stopped, and so is any relaxation at 180 minutes. Fixed settings of the denser bands in PET-MAD: up to 12 hops that still have no saddle, and may decide the easiest path or the barrier that was asked for, get such bands from two starts, and keep the lower. Those have 7 to 35 images between their ends, whatever number the run has set, and springs of 5 eV/Å². FIRE moves them whole for up to 250 steps, and only then do their top images climb, by BFGS. They are given up 220 minutes into the search, and in this potential the search's other two limits on time are 180 minutes longer than usual. Within one search, any second potential only recalculates the energies, with no atom moved, and its figures aren't given here.", "The remaining notes are on the crystal's structure and ground state.", "The crystal lies 13 meV per atom above another structure of this formula, a measured one (COD 4031692) in space group Fm-3m.", "In r²SCAN+rVV10, a gap as narrow as this crystal's is often half the real one, or less."]}, "run_times": {"this_calculation": ["The learned potential PET-MAD, relaxations and nudged elastic bands for an interstitial's hops, then single points of the smaller cell in PET-OMat (65 atoms, at least 18 paths, minima and saddles relaxed again with 321 atoms): 66 min on 16 vCPUs (AMD EPYC).", "The learned potential PET-OMat, relaxations and nudged elastic bands for an interstitial's hops, then single points of the smaller cell in PET-MAD (65 atoms, at least 13 paths, minima and saddles relaxed again with 321 atoms): 12 min on 16 vCPUs (AMD EPYC).", "Together these used 21 vCPU-hours."]}}